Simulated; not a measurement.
{"formula": "BaZr(BO3)2", "space_group": "R-3", "property": "core-level binding energy in X-ray photoemission", "of": {"line": "B 1s"}, "method": {"name": "HSE06 without the valence electrons' spin–orbit coupling, with a core electron taken out of one atom in a supercell of 80 atoms, and the valence electrons relaxed (ΔSCF)", "program": "dft", "known_error": "In our tests without moments, this calculation in HSE06 missed 25 measured lines of B to Ti by 0.45 eV on average, mostly on the low side."}, "notes": ["The hole leaves the supercell charged. The DFT code adds 0.61 eV for its periodic images, with the electrons' permittivity of 2.9 to 3.4 that it gives in r²SCAN.", "Counted from the valence band's top, an energy tells as much of that top as of the atom's charge, and a spectrum that is counted from the Fermi level would lie higher.", "The energies are the calculation's own, with no measured line to set their scale. In the supercell, the DFT code's search for a lower state of the electrons was off. Satellites, vibrations and surfaces are left out.", "The remaining notes are on the crystal's structure and ground state.", "The gap in r²SCAN is typically 20 to 30% too narrow, by our tests."], "structure": {"cell": {"a": 5.182, "c": 16.957}, "sites": [["Ba", "3a", 0, 0, 0], ["Zr", "3b", 0, 0, 0.5], ["B", "6c", 0, 0, 0.2384], ["O", "18f", 0.0345, 0.4619, 0.9066]], "relaxed_in": "r²SCAN", "starting_structure": "a calculated one from the Alexandria database"}, "values": {"binding_energy_from_the_valence_band_top_eV": 188.11, "counted_from": "the valence band's top"}, "ground_state": {"method": "r²SCAN", "program": "dft", "energy_above_hull_meV_per_atom": 0, "magnetic_order": "none"}, "notes_on_the_results": {"notes": ["The same calculation in plain r²SCAN gives 189.29 eV. Part of that difference is the core's own, and alike in all of the element's crystals."]}, "run_times": {"this_property": ["HSE06 single point (10 atoms, 32 k-points): 7 s on 16 vCPUs (Intel Xeon).", "r²SCAN DFPT permittivity and Born charges with their ground state (10 atoms, 81 k-points, further k-points of its own for the field's response): 8 s on 16 vCPUs (Intel Xeon).", "pydefect, image-charge correction: 2 s on 4 vCPUs (AMD EPYC).", "HSE06 ΔSCF core-level binding energy from a ground state and a spin-polarised core-hole run (80 atoms, 4 k-points): 14 min on 16 vCPUs (Intel Xeon).", "r²SCAN single point (10 atoms, 32 k-points): 6 s on 4 vCPUs (Intel Xeon).", "r²SCAN ΔSCF core-level binding energy from a ground state and a spin-polarised core-hole run (80 atoms, 4 k-points): 54 s on 16 vCPUs (Intel Xeon).", "Together these used 4.2 vCPU-hours."]}}